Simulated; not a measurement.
{"formula": "Cu2GeTe3", "space_group": "Imm2", "property": "electric field gradients and quadrupole couplings", "method": {"name": "r²SCAN+rVV10", "program": "dft", "known_error": "In our tests on 74 crystals, 83 quadrupole couplings of various elements lay typically 10% from the measured ones, and within 25% four times in five, though small ones can be far off."}, "notes": ["The gradients are for atoms at rest. Vzz is the tensor's principal value of largest size. A coupling is the size of eQVzz/h, for the isotope's tabulated quadrupole moment Q (Stone, IAEA, INDC(NDS)-0833, 2021). A site's number counts its element's sites in the structure's order.", "Spin–orbit coupling is left out, which can move the gradients at and beside Te. In our tests it moved some heavy elements' by next to nothing, and Bi's in Bi₂Se₃ by over half.", "The remaining notes are on the crystal's structure and ground state.", "r²SCAN+rVV10 puts Cu's and Ag's filled d levels too high, so such a compound's gap is typically 0.6 to 1.1 eV too narrow, and can close."], "caution": "Some of these results are doubtful; see the notes after them.", "structure": {"cell": {"a": 4.27, "b": 12.586, "c": 5.89}, "sites": [["Cu", "4d", 0, 0.3325, 0], ["Ge", "2a", 0, 0, 0.0246], ["Te", "2b", 0, 0.5, 0.2435], ["Te", "4d", 0, 0.173, 0.2672]], "relaxed_in": "r²SCAN+rVV10", "starting_structure": "a calculated one from the Materials Project"}, "values": {"sites": {"Cu": {"Vzz_1e21_V_per_m2": 1.26, "asymmetry": 0.36, "Vzz_axis": "along b", "isotope": "63Cu", "quadrupole_coupling_size_MHz": 6.72, "highest_NQR_line_MHz": 3.43}, "Ge": {"Vzz_1e21_V_per_m2": -5.04, "asymmetry": 0.94, "isotope": "73Ge", "quadrupole_coupling_size_MHz": 23.9, "highest_NQR_line_MHz": 3.68}, "Te1": {"Vzz_1e21_V_per_m2": -42.8, "asymmetry": 0.71}, "Te2": {"Vzz_1e21_V_per_m2": 46.4, "asymmetry": 0.04}}}, "ground_state": {"method": "r²SCAN+rVV10", "program": "dft", "energy_above_hull_meV_per_atom": 15, "magnetic_order": "none"}, "notes_on_the_results": {"notes": ["By Löwdin's projections, Cu's d orbitals hold 9.80 electrons, and dxy + dx²−y² − (dxz + dyz)/2 − dz² is +0.01, with z along the axis of Vzz. These counts move charge from anions to cations, so they compare only between sites with like neighbours, and to about 0.03 electron. A positive imbalance makes Vzz more positive, but uneven p orbitals, which aren't counted, often outweigh it.", "At Ge, Te1 and Te2, a coarser mesh of k-points may change the gradient by up to a quarter, or by 0.04 × 10²¹ V/m² where it is small.", "Where the asymmetry is near 1, Vzz's sign and axis say little."]}, "run_times": {"this_property": ["r²SCAN+rVV10 single point with electric field gradients, 2 runs (6 atoms): 30 s (1,125 k-points) and 40 s (2,560 k-points) on 16 vCPUs (Intel Xeon).", "r²SCAN+rVV10 single point (6 atoms, 560 k-points): 26 s on 4 vCPUs (AMD EPYC).", "Together these used 20 vCPU-minutes."]}}